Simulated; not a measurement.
{"formula": "Mg4RhCu", "space_group": "I422", "property": "surface energy and work function", "of": {"face": "(1 1 0)", "terminations": ["half a plane of Mg, with Mg at 1.57 Å beneath it as cut", "half a plane of Mg, with Mg at 1.57 Å beneath it as cut"]}, "method": {"name": "r²SCAN on a slab", "program": "dft", "known_error": "In our r²SCAN tests, work functions were 0.2 eV too low on average and up to 0.7 (37 faces of 16 crystals), and five elements' mean surface energies within 21% of measurement; compounds' are untested."}, "notes": ["The surface stress is rough: in our test on one face of a metal, it went from 0.8 to 1.9 N/m with the mesh and the thickness.", "The cut leaves half of one plane on each side, and a face that ends in a whole plane can have very different values.", "The cut breaks 41.5 Mg–Mg (3.01 to 3.49 Å), 8.3 Mg–Cu (2.69 Å) and 8.3 Mg–Rh (2.69 Å) bonds per nm², for the two new faces together.", "The slab's two sides end in the same planes, but their atoms may lie differently, so its energy and stress are their means, and any pair of numbers has one for each.", "The slab is bare and stoichiometric. A learned potential (PET-OMat) chose its cut and starting positions, from which r²SCAN relaxed it, with its middle held. A reconstruction may have been missed, and no other thickness was tried."], "structure": {"cell": {"a": 6.31, "c": 5.401}, "sites": [["Mg", "8j", 0.1757, 0.6757, 0.25], ["Rh", "2a", 0, 0, 0], ["Cu", "2b", 0, 0, 0.5]], "relaxed_in": "r²SCAN", "starting_structure": "a guess, made by putting other elements into another crystal's structure, and relaxing or resizing it with learned potentials", "slab": {"atoms": 48, "thickness_A": 17.8, "surface_cell": {"a": 5.22, "b": 9.25, "gamma": 92.3}}}, "values": {"mean_surface_energy_J_per_m2": 1.18, "work_function_eV": [3.51, 3.44], "mean_tensile_surface_stress_averaged_over_directions_N_per_m": 0.6, "outer_atoms_move_out_from_slab_middle_A": [{"Mg": -0.16}, {"Mg": -0.19}]}, "ground_state": {"method": "r²SCAN", "program": "dft", "energy_above_hull_meV_per_atom": 0, "magnetic_order": "none"}, "notes_on_the_results": {"notes": ["Another cut of this face gives 1.18 J/m², as the mean of its two sides.", "Another cut of this face gives 1.19 J/m²."]}, "run_times": {"this_property": ["The learned potential PET-OMat, first guess at the structure, which DFT may not use (6 atoms): 20 s on 4 vCPUs (Intel Xeon).", "The learned potential PET-OMat, screening and relaxations of candidate slabs, 3 runs (at most 112 atoms): from 76 s (1 face) to 2.1 min (13 faces) on 16 vCPUs, summing to 4.7 min.", "r²SCAN relaxation in a fixed cell, 6 runs (cell with vacuum, 4 steps): from 30 s (48 atoms, 35 k-points) to 3.5 min (60 atoms, 21 k-points) on 16 vCPUs, summing to 7.4 min.", "r²SCAN single point, 9 runs: from 19 s to 2.2 min (both of those: 12 atoms, 1,050 k-points) on 16 vCPUs, summing to 12 min.", "r²SCAN single point, 3 runs (6 atoms): from 2.0 min (1,890 k-points) to 2.1 min (1,815 k-points) on 4 vCPUs (Intel Xeon), summing to 6.1 min.", "Together these used 6.8 vCPU-hours.", "These runs were for 6 cuts of its faces together."]}}